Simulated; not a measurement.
{"formula": "Zn2Sn2Sb3As", "space_group": "C2", "property": "lattice thermal conductivity", "of": {"temperature_K": 300}, "method": {"name": "the phonons' Boltzmann equation with three-phonon, four-phonon and isotope scattering, and wave-like tunnelling between branches, on forces from r²SCAN+rVV10", "program": "The DFT code, phono3py 4.13 and FourPhonon 1.3, with our own scripts for the force constants", "known_error": "In our test of r²SCAN near 300 K on 44 crystals that are bonded in three dimensions, it lay typically 13% above single crystals' measured values and 50% above polycrystals', and one in ten was off by a factor of 2."}, "notes": ["Sb and As are ordered here on sites with like surroundings, over which a real sample may mix them at random. The conductivity is the ordered model's. Scattering by disorder is left out, so the disordered alloy's may be several times lower, above all where it mixes unlike masses.", "The conductivity is a mean over directions, for the perfect lattice as it is at 0 K, whether or not that survives to this temperature.", "The force constants were fitted to the forces in 178 randomly displaced supercells, without the long-range forces of Born charges, for which the crystal's gap in r²SCAN+rVV10 is too narrow.", "The strongest bonds set the cubic forces' share, which says little of a loosely held atom.", "The carriers' medians are weighted by the heat that each mode carries, and that of the free path needn't be the product of the other two. These medians follow whichever modes still carry the heat, so more scattering can raise them.", "Branches are counted from the lowest at each wavevector.", "The phonons' mesh has 1,210 wavevectors, and a listed mode's share of the heat is that of all its equivalent wavevectors together. The modes nearest Γ also stand for the longer waves that the mesh misses, so their shares, and those of the lowest frequencies, depend on the mesh.", "Tunnelling between branches is in the conductivity, and is left out of the shares of the heat and of the medians.", "The grains' walls are taken to scatter every phonon. The values by axis within one grain have the bulk crystal's tunnelling.", "An element's sites are numbered in the order in which the structure lists them.", "Wavevectors q are in the reciprocal axes of the conventional cell.", "The values leave out spin–orbit coupling.", "The remaining notes are on the crystal's structure and ground state.", "With spin–orbit coupling a gap in r²SCAN+rVV10 is usually too narrow, so it needn't be nearer the real one than the gap without."], "caution": "The crystal's structure or ground state is in some doubt; see the notes after the results.", "structure": {"cell": {"a": 13.814, "b": 6.173, "c": 6.169, "beta": 116.41}, "sites": [["Zn", "4c", 0.1188, 0, 0.8542], ["Sn", "4c", 0.1221, 0.5256, 0.3826], ["Sb", "2a", 0, 0.2395, 0], ["Sb", "4c", 0.2496, 0.2633, 0.7794], ["As", "2b", 0, 0.7847, 0.5]], "relaxed_in": "r²SCAN+rVV10", "starting_structure": "a calculated one from the Open Quantum Materials Database"}, "values": {"conductivity_W_per_m_K": 11, "conductivity_by_axis_W_per_m_K": {"a": 11, "b": 11, "c": 11}, "isotopically_pure_conductivity_W_per_m_K": 11, "conductivity_in_100_nm_grains_W_per_m_K": 4.5, "conductivity_by_axis_within_one_100_nm_grain_W_per_m_K": {"a": 4.4, "b": 4.5, "c": 4.6}, "frequency_below_which_heat_is_carried_in_100_nm_grains_cm-1": {"50%": 48, "90%": 100}, "percent_of_heat_by_the_lowest_three_branches_in_100_nm_grains": 53, "lattice_thermal_diffusivity_mm2_per_s": 8.1, "isochoric_heat_capacity_MJ_per_m3_K": 1.35, "heat_carriers": {"median_free_path_nm": 200, "median_speed_km_per_s": 2.1, "median_lifetime_ps": 93, "percent_of_heat_capacity_that_carries_half_the_heat": 0.91}, "frequency_below_which_heat_is_carried_cm-1": {"50%": 32, "90%": 76}, "percent_of_heat_by_frequency_cm-1": {"0 to 20": 22, "20 to 30": 20, "30 to 40": 21, "40 to 50": 14, "50 to 60": 5, "60 to 70": 6, "70 to 80": 3, "80 to 90": 3, "90 to 100": 2, "over 100": 4}, "percent_of_heat_by_branch": {"1": 27, "2": 27, "3": 23, "4": 2, "5": 2, "6": 3, "7 to 24": 16}, "modes_that_carry_the_most_heat": [{"branch": 3, "at": "q = (0, 1/11, 0)", "equivalent_wavevectors": 2, "frequency_cm-1": 18, "speed_km_per_s": 3.7, "lifetime_ps": 360, "percent_of_heat": 2.4}, {"branch": 3, "at": "q = (1/5, 0, 0)", "equivalent_wavevectors": 2, "frequency_cm-1": 20, "speed_km_per_s": 3.7, "lifetime_ps": 340, "percent_of_heat": 2.3}, {"branch": 3, "at": "q = (1/5, 1/11, 0)", "equivalent_wavevectors": 4, "frequency_cm-1": 29, "speed_km_per_s": 3.9, "lifetime_ps": 180, "percent_of_heat": 2.2}, {"branch": 3, "at": "q = (0, 1/11, 1/11)", "equivalent_wavevectors": 4, "frequency_cm-1": 30, "speed_km_per_s": 4.0, "lifetime_ps": 160, "percent_of_heat": 2.1}, {"branch": 3, "at": "q = (1/5, 1/11, −1/11)", "equivalent_wavevectors": 4, "frequency_cm-1": 31, "speed_km_per_s": 4.1, "lifetime_ps": 130, "percent_of_heat": 1.9}, {"branch": 3, "at": "q = (1/5, 0, −1/11)", "equivalent_wavevectors": 2, "frequency_cm-1": 23, "speed_km_per_s": 3.9, "lifetime_ps": 230, "percent_of_heat": 1.8}, {"branch": 3, "at": "q = (0, 0, 1/11)", "equivalent_wavevectors": 2, "frequency_cm-1": 22, "speed_km_per_s": 3.9, "lifetime_ps": 220, "percent_of_heat": 1.7}, {"branch": 1, "at": "q = (0, 0, 1/11)", "equivalent_wavevectors": 2, "frequency_cm-1": 11, "speed_km_per_s": 2.2, "lifetime_ps": 500, "percent_of_heat": 1.3}], "heat_capacity_weighted_anharmonic_linewidth_percent_of_frequency": 1.1, "cubic_forces_at_classical_thermal_displacements_percent_of_harmonic": 19, "four_phonon_percent_of_heat_carrying_phonons_scattering": 12, "tunnelling_percent_of_conductivity": 1}, "ground_state": {"method": "r²SCAN+rVV10", "program": "dft", "energy_above_hull_meV_per_atom": 11, "magnetic_order": "none"}, "notes_on_the_results": {"notes": ["The conductivity would be 14% higher without four-phonon scattering, and unchanged in the relaxation-time approximation.", "Our own correction for the longest sound waves, which phono3py's mesh samples poorly, gives 13% of the conductivity.", "By the fitted force constants, the lowest optical mode at Γ is 49 cm⁻¹, with 43% of its kinetic energy on Sb (25% on Sb2 and 17% on Sb1), 30% on Sn and 21% on Zn; and the lowest mode of the waves that double the cell, at q = (1/2, 1/2, 1/2), is 38 cm⁻¹, with 54% of its kinetic energy on Sb (52% on Sb2), 30% on Sn and 14% on Zn. Under 40 cm⁻¹ the fit can be off by tens of cm⁻¹, and can hide a weak instability.", "A separate calculation of its harmonic spectrum, by frozen waves, found no imaginary mode at its own wavevectors.", "The remaining notes are on the crystal's structure and ground state.", "In r²SCAN+rVV10, a gap as narrow as this crystal's is often half the real one, or less."]}, "run_times": {"this_property": ["Drawing of randomly displaced supercells: 1 s on 4 vCPUs (AMD EPYC).", "r²SCAN+rVV10 single point, 182 runs: from 15 s (32 atoms, 16 k-points) to 87 s (40 atoms, 60 k-points) on 16 vCPUs (AMD EPYC), summing to 83 min.", "phono3py and FourPhonon, phonon Boltzmann transport with three-phonon scattering and randomly sampled four-phonon processes, after a fit of force constants to given forces (8 atoms, 1,210 three-phonon q-points): 3.9 min on 16 vCPUs (AMD EPYC).", "Together these used 23 vCPU-hours."]}}